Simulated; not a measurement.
{"formula": "Mn6RuRh", "space_group": "P4/mmm", "property": "orbital make-up of the electronic states", "method": {"name": "r²SCAN, with Löwdin's projections of the states", "program": "our DFT code", "known_error": "In our tests on 61 crystals, our DFT code and VASP agreed within 0.05 eV on a centre and 1 point on a share nine times in ten, but another choice of orbitals often changes a share by 10 to 60% of itself, and typically moves a centre by 0.1 eV, or by 0.3 for an early metal's d and 0.7 for a metal's p."}, "notes": ["Our DFT code projects the states on free atoms' orbitals, made orthogonal by Löwdin's method, and our own script averages over energy, so counts and shares are approximate.", "A shell's centre is the mean energy of the middle 80% of its filled states, over all its element's atoms, and its marks are the means around their 10% and 90% points. Its count includes its share of the bonds, so a formally empty shell has one too.", "Energies are from the Fermi level, and states are counted down to −12 eV. A shell may have gaps between its marks, so its centre is a mean and needn't be a level. Weight in a distant band can pull a mark far out, and the centre too.", "Densities of states are of both spins, and are converged to about 5%, except beside narrow peaks and in dips. Those at the Fermi level are averaged over about 0.1 eV, so beside a steep edge they take in its tail.", "The rest of the states lies in shells that aren't named, such as most elements' outer s, or in no orbital, as between the atoms. Most metals' empty p shells aren't projected on, so their neighbours' counts and shares take in part of that weight.", "The remaining notes are on the crystal's structure and ground state.", "r²SCAN can give a metal moments that are too large, or that the real one lacks, and can choose the wrong order.", "r²SCAN's large moments on Mn made several metals' volumes over 5% too large in our tests."], "structure": {"cell": {"a": 5.616, "c": 3.549}, "sites": [["Mn", "2e", 0, 0.5, 0.5], ["Mn", "4j", 0.2499, 0.2499, 0], ["Ru", "1b", 0, 0, 0.5], ["Rh", "1d", 0.5, 0.5, 0.5]], "relaxed_in": "r²SCAN", "starting_structure": "a calculated one from the Alexandria database"}, "values": {"filled_shells": {"Mn 3d": {"electrons_per_atom": 5.5, "centre_eV": -3.32, "lower_mark_eV": -4.8, "upper_mark_eV": -1.3}, "Ru 4d": {"electrons_per_atom": 7.7, "centre_eV": -2.38, "lower_mark_eV": -4.7, "upper_mark_eV": -0.8}, "Rh 4d": {"electrons_per_atom": 8.5, "centre_eV": -2.86, "lower_mark_eV": -4.8, "upper_mark_eV": -1.2}}, "states_at_the_fermi_level_per_eV_per_atom": 0.44, "mean_states_per_eV_per_atom_in_ranges_from_the_fermi_level": {"−1.5 to 0 eV": 0.78, "−0.3 to 0 eV": 0.41, "0 to 0.3 eV": 0.52, "0 to 1.5 eV": 0.99}, "shares_at_the_fermi_level_percent": {"Mn 3d": 56, "Ru 4d": 11, "Rh 4d": 7, "the rest": 26}, "states_at_the_fermi_level_per_eV_per_atom_of_its_element": {"Mn 3d": 0.33, "Ru 4d": 0.38, "Rh 4d": 0.24}}, "ground_state": {"method": "r²SCAN", "program": "our DFT code", "energy_above_hull_meV_per_atom": 6, "magnetic_order": "ferrimagnetic"}, "notes_on_the_results": {"notes": ["Within 1.5 eV of the Fermi level the density of states, per eV and atom and averaged over about 0.1 eV, is highest (1.56) at the upper end of that range. Within 1.5 eV of the Fermi level it is lowest (0.40) at −0.15 eV."]}, "run_times": {"this_property": ["Our DFT code, r²SCAN single point with density of states (8 atoms, 490 k-points, 2,736-point k-mesh for the density of states, spin-polarised): 35 s on 16 vCPUs (AMD EPYC)."]}}